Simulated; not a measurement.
{"formula": "KLi6BiO6", "space_group": "R-3m", "property": "lattice thermal conductivity", "of": {"temperature_K": 600}, "method": {"name": "the phonons' Boltzmann equation with three-phonon, four-phonon and isotope scattering, and wave-like tunnelling between branches, on forces from r²SCAN", "program": "The DFT code, phono3py 4.13 and FourPhonon 1.3, with our own scripts for the force constants", "known_error": "In our test of r²SCAN near 300 K on 7 crystals with such strongly damped phonons, it was typically a factor of 1.4 from the measured value, and mostly too low."}, "notes": ["The conductivity is a mean over directions, for the perfect lattice as it is at 0 K, whether or not that survives to this temperature.", "The force constants were fitted to the forces in 86 randomly displaced supercells, with Born charges found by perturbation theory with r²SCAN.", "The strongest bonds set the cubic forces' share, which says little of a loosely held atom.", "The carriers' medians are weighted by the heat that each mode carries, and that of the free path needn't be the product of the other two. These medians follow whichever modes still carry the heat, so more scattering can raise them.", "Branches are counted from the lowest at each wavevector.", "The phonons' mesh has 525 wavevectors, and a listed mode's share of the heat is that of all its equivalent wavevectors together. The modes nearest Γ also stand for the longer waves that the mesh misses, so their shares, and those of the lowest frequencies, depend on the mesh. The four-phonon rates are sampled at random, so the lifetime and share of a mode that is scattered mostly that way can be far off.", "Tunnelling between branches is in the conductivity, and is left out of the shares of the heat and of the medians.", "Wavevectors q are in the reciprocal axes of the conventional cell.", "The vibrations are calculated without spin–orbit coupling, which can shift them with such heavy atoms.", "The remaining notes are on the crystal's structure and ground state.", "The gap in r²SCAN is typically 20 to 30% too narrow, by our tests."], "caution": "Some of these results are doubtful; see the notes after them.", "values": {"conductivity_W_per_m_K": 3.5, "conductivity_by_axis_W_per_m_K": {"a": 3.4, "b": 3.4, "c": 3.8}, "isotopically_pure_conductivity_W_per_m_K": 3.6, "conductivity_in_100_nm_grains_W_per_m_K": 3.0, "conductivity_by_axis_within_one_100_nm_grain_W_per_m_K": {"a": 2.8, "b": 2.8, "c": 3.3}, "frequency_below_which_heat_is_carried_in_100_nm_grains_cm-1": {"50%": 74, "90%": 403}, "percent_of_heat_by_the_lowest_three_branches_in_100_nm_grains": 64, "lattice_thermal_diffusivity_mm2_per_s": 0.98, "isochoric_heat_capacity_MJ_per_m3_K": 3.6, "heat_carriers": {"median_free_path_nm": 18, "median_speed_km_per_s": 3.1, "median_lifetime_ps": 6.6, "percent_of_heat_capacity_that_carries_half_the_heat": 0.7}, "frequency_below_which_heat_is_carried_cm-1": {"50%": 63, "90%": 344}, "percent_of_heat_by_frequency_cm-1": {"0 to 50": 21, "50 to 100": 49, "100 to 150": 4, "150 to 200": 2, "200 to 250": 5, "250 to 300": 7, "300 to 350": 3, "350 to 400": 2, "400 to 450": 2, "450 to 500": 3, "over 500": 3}, "percent_of_heat_by_branch": {"1": 27, "2": 22, "3": 21, "4": 1, "5": 1, "6": 1, "7 to 42": 26}, "modes_that_carry_the_most_heat": [{"branch": 3, "at": "q = (1/5, 0, 0)", "equivalent_wavevectors": 6, "frequency_cm-1": 54, "speed_km_per_s": 5.7, "lifetime_ps": 14, "percent_of_heat": 9.8}, {"branch": 1, "at": "q = (1/5, 0, 0)", "equivalent_wavevectors": 6, "frequency_cm-1": 29, "speed_km_per_s": 3.3, "lifetime_ps": 20, "percent_of_heat": 4.7}, {"branch": 3, "at": "q = (1/5, 0, 1/7)", "equivalent_wavevectors": 6, "frequency_cm-1": 68, "speed_km_per_s": 5.3, "lifetime_ps": 7.1, "percent_of_heat": 3.5}, {"branch": 1, "at": "q = (0, 1/5, 1/7)", "equivalent_wavevectors": 6, "frequency_cm-1": 42, "speed_km_per_s": 3.5, "lifetime_ps": 15, "percent_of_heat": 3.3}, {"branch": 3, "at": "q = (0, 1/5, 1/7)", "equivalent_wavevectors": 6, "frequency_cm-1": 60, "speed_km_per_s": 4.8, "lifetime_ps": 7.0, "percent_of_heat": 2.8}, {"branch": 2, "at": "q = (0, 1/5, 1/7)", "equivalent_wavevectors": 6, "frequency_cm-1": 43, "speed_km_per_s": 3.6, "lifetime_ps": 11, "percent_of_heat": 2.6}, {"branch": 2, "at": "q = (1/5, 0, 0)", "equivalent_wavevectors": 6, "frequency_cm-1": 30, "speed_km_per_s": 3.4, "lifetime_ps": 10, "percent_of_heat": 2.5}, {"branch": 1, "at": "q = (1/5, 1/5, 1/7)", "equivalent_wavevectors": 12, "frequency_cm-1": 51, "speed_km_per_s": 3.2, "lifetime_ps": 8.0, "percent_of_heat": 2.3}], "heat_capacity_weighted_anharmonic_linewidth_percent_of_frequency": 4.6, "cubic_forces_at_classical_thermal_displacements_percent_of_harmonic": 29, "four_phonon_percent_of_heat_carrying_phonons_scattering": 18, "tunnelling_percent_of_conductivity": 19}, "structure": {"cell": {"a": 8.399, "c": 7.287}, "sites": [["K", "3a", 0, 0, 0], ["Li", "18g", 0.3448, 0, 0.5], ["Bi", "3b", 0, 0, 0.5], ["O", "18h", 0.1237, 0.8763, 0.6557]], "relaxed_in": "r²SCAN", "starting_structure": "a measured one from the Crystallography Open Database"}, "ground_state": {"method": "r²SCAN", "program": "dft", "energy_above_hull_meV_per_atom": 0, "magnetic_order": "none"}, "notes_on_the_results": {"notes": ["The conductivity would be 23% higher without four-phonon scattering, and unchanged in the relaxation-time approximation.", "Our own correction for the longest sound waves, which phono3py's mesh samples poorly, gives 12% of the conductivity.", "The grains' walls are taken to scatter every phonon. The conductivity in grains includes 0.68 W/(m K) of tunnelling, which was calculated again with the walls' scattering added to the modes' widths. The values by axis within one grain include tunnelling.", "Tunnelling isn't calculated again for the mean values without four-phonon scattering and with one isotope of each element, but is held at 0.68 W/(m K).", "By the fitted force constants, the lowest optical mode at Γ is 91 cm⁻¹, moving the atoms mostly along c, with 87% of its kinetic energy on K; and the lowest mode of the waves that double the cell, at q = (1/2, 0, 1/2), is 64 cm⁻¹, moving the atoms mostly perpendicular to c, with 69% of its kinetic energy on Bi and 25% on O. A mode can be low because its atoms are heavy, so these shares needn't show which atom is held most loosely.", "At 600 K its phonons are strongly damped. Heat then also shifts their frequencies, which is left out, and can change the value by a third or more.", "A separate calculation of its harmonic spectrum, by frozen waves, found no imaginary mode at its own wavevectors."]}, "run_times": {"this_property": ["Drawing of randomly displaced supercells: 2 s on 4 vCPUs (AMD EPYC).", "r²SCAN single point, 40 runs: from 5 s (70 atoms, 6 k-points) to 12 s (70 atoms, 2×2×2 k-mesh) on 16 vCPUs (AMD EPYC), summing to 5.4 min.", "r²SCAN single point, 50 runs: from 10 s (42 atoms, 2×2×2 k-mesh) to 20 s (56 atoms, 2×2×2 k-mesh) on 4 vCPUs (AMD EPYC), summing to 13 min.", "r²SCAN DFPT permittivity and Born charges with their ground state (14 atoms, 100 k-points, further k-points of its own for the field's response): 11 s on 16 vCPUs (AMD EPYC).", "phono3py and FourPhonon, phonon Boltzmann transport with three-phonon scattering and randomly sampled four-phonon processes, after a fit of force constants to given forces (14 atoms, 525 three-phonon q-points): 4.3 min on 16 vCPUs (AMD EPYC).", "Together these used 3.5 vCPU-hours."]}}